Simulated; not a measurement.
{"formula": "Sb2Se3", "space_group": "C2/m", "property": "point defect", "of": {"defect": "interstitial Se"}, "method": {"name": "r²SCAN+rVV10 supercell at one k-point, searched from several starting structures in PBEsol, corrected for its size, and set against HSE06's band edges", "program": "VASP 6.6.1, with our DFT code for the band edges and the permittivity, and pydefect 0.10.1 for the correction", "known_error": "This sort of defect wasn't checked systematically, but donors' levels deeper than 0.1 eV were 0.4 eV from measured ones on average, and anion vacancies' 0.6 eV; formation energies were 0.5 eV off for Schottky and Frenkel pairs, nearly all in halides, and a like calculation of neutral oxygen vacancies was 0.8 eV off."}, "notes": ["Charges from +4 to −2 were calculated, in a supercell of 50 atoms whose images lie 9.9 Å apart. There, at one mean-value k-point, away from Γ, VASP relaxed 29 defect structures with PBEsol, and then, with r²SCAN+rVV10, the best at each charge that the defect held. A relaxation stops, often at its first step in the second functional, once it is predicted to gain under 4 meV more in the first or 8 meV in the second, and that gain is counted. One that runs out of steps may have up to 50 meV left. The size correction (after Kumagai and Oba) uses a static permittivity of 19 to 121 by axis.", "Only its likeliest places were calculated, so a lower one may have been missed. Only the nearest neighbours are listed, so longer bonds may be left out.", "The remaining notes are on the crystal's structure and ground state.", "Without spin–orbit coupling, a narrow gap in r²SCAN+rVV10 of a compound of Sb, Te, Hg or Tl can be too wide as well as too narrow."], "caution": "The crystal's structure or ground state is in some doubt; see the notes after the results.", "values": {"host_band_gap_eV": 0.83, "stable_charges": [0], "transition_levels": [], "formation_energy_with_fermi_level_at_valence_band_top_eV": {"+2": 1.26, "0": 1.11, "-2": 3.44}, "formation_energy_with_fermi_level_in_mid_gap_eV": 1.11, "growth_for_these_energies": {"favours_the_defect": "most", "chemical_potentials_from_elements_at_0_K_eV": {"Se": -0.09}, "in_equilibrium_with": ["solid SbSe₂ (structure by analogy)"]}, "opposite_growth": {"chemical_potentials_from_elements_at_0_K_eV": {"Se": -0.46}, "in_equilibrium_with": ["elemental Sb"], "adds_to_formation_energy_eV": 0.36}}, "structure": {"cell": {"a": 14.096, "b": 4, "c": 9.913, "beta": 96.68}, "sites": [["Sb", "4i", 0.1142, 0, 0.4524], ["Sb", "4i", 0.3044, 0, 0.8632], ["Se", "4i", 0.1245, 0, 0.9616], ["Se", "4i", 0.2761, 0, 0.3452], ["Se", "4i", 0.4689, 0, 0.7088]], "relaxed_in": "r²SCAN+rVV10", "starting_structure": "a guess, made by putting other elements into another crystal's structure, and relaxing or resizing it with learned potentials"}, "ground_state": {"method": "r²SCAN+rVV10", "program": "our DFT code", "energy_above_hull_meV_per_atom": 16, "magnetic_order": "none"}, "notes_on_the_results": {"notes": ["Aligned by the mean electrostatic potential, HSE06's valence-band top lies 0.13 eV below r²SCAN+rVV10's, and its conduction-band bottom 0.11 eV above r²SCAN+rVV10's, whose gap is 0.59 eV with the supercell's settings. These values leave out spin–orbit coupling, which narrows the ground state's gap by 0.07 eV. Unless it is said below, a deep level stays put while those edges move, so its depth changes by that edge's shift.", "The defect is neutral at every Fermi level, with no level in the gap. No positive state was found to be stable in the gap (though the crossing (+2/0) lies only 0.07 eV inside the valence band). No negative state was found to be stable in the gap (though the crossing (0/−2) lies only 0.33 eV inside the conduction band).", "At a charge of 0, it has 2 Se at 2.35 to 2.63 Å and 1 Sb at 2.76 Å, and one Se atom has moved 0.9 Å away from it.", "At a charge of +2 it or the atoms near it can rearrange, but the best such structure that was found misses being stable by 0.14 eV where it comes nearest: it has 6 Se at 2.63 to 3.11 Å.", "From its element at 0 K, whatever else that would form, it costs 0.09 eV less.", "These further numbers aren't settled. A state at a charge of +3 isn't counted, since a carrier is too loosely held for this method to be trusted on its energy. If it is counted, then by r²SCAN+rVV10's own states, at +4, +3, +2, +1, 0 and −2, (+3/0) lies 0.05 eV above the valence-band top. A carrier in a wide orbital is counted from its band edge there, and moves with it from r²SCAN to HSE06. The energy of so spread a hole depends on the cell. At its one k-point, the perfect crystal's highest filled level lies 0.25 eV below the valence-band top.", "The remaining notes are on the crystal's structure and ground state.", "The crystal lies 16 meV per atom above another structure of this formula, a measured one (COD 1537807) in space group Pnma, whose strongest bonds, judged by their lengths, form chains."]}, "run_times": {"this_property": ["Our DFT code, r²SCAN single point, 2 runs (10 atoms): 9 s (40 k-points) and 14 s (144 k-points) on 4 vCPUs (AMD EPYC).", "Our DFT code, r²SCAN single point with band energies (10 atoms, 96 k-points, bands at 141 k-points): 16 s on 16 vCPUs (AMD EPYC).", "Our DFT code, r²SCAN single point with band energies, 4 runs (10 atoms): from 12 s (96 k-points, bands at 10 k-points) to 18 s (96 k-points, bands at 39 k-points) on 4 vCPUs (AMD EPYC), summing to 61 s.", "Our DFT code, HSE06 single point with band energies (10 atoms, 60 k-points, bands at 7 k-points): 3.3 min on 16 vCPUs (AMD EPYC).", "Our DFT code, r²SCAN DFPT Γ-point phonons, permittivity and Born charges with their ground state (10 atoms, 144 k-points, further k-points of its own for the field's response): 2.8 min on 16 vCPUs (AMD EPYC).", "pydefect, finite-size charge corrections, 28 runs: 2 to 4 s each on 4 vCPUs (Intel Xeon), summing to 69 s.", "Its runs, timed or not, include those on the perfect crystal, and any on an element, but not those behind its hull of competing phases."]}}